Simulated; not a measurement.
{"formula": "ErTi2Ga4", "space_group": "I4/mmm", "property": "magnetic ground state among collinear orders", "method": {"name": "r²SCAN", "program": "our DFT code", "known_error": "On metals with no moment on V to Ni or in an f shell in our tests, it told rightly whether a magnet has a net moment or is an antiferromagnet in 4 of 7, gave moments to 7 of 18 that have no magnetic order, and made weak magnets' moments several times too large. Its competing phases and elements may have used one too. Put on one zero, their energies agreed within 0.13 meV per atom in nine of ten, but about one magnetic run in fifty ended in another state."}, "notes": ["The moments are spins alone, and a site's is that within a sphere whose radius is about 0.4 of its atom's shortest bond.", "Er is calculated as trivalent, with its 4f electrons held in the core, so their moment and levels are left out. Its PAW file is pslibrary's, regenerated with an added f projector that was set by agreement with VASP.", "r²SCAN can give a metal moments that are too large, or that the real one lacks, and can choose the wrong order."], "caution": "Some of these results are doubtful; see the notes after them.", "values": {"magnetic_order_without_4f_moments": "antiferromagnetic", "kind_of_order_is_decided_in_this_method": true, "net_moment_without_4f_moments_μB_per_formula_unit": 0.0, "site_moments_without_4f_moments_μB": {"Ti": [0.74, -0.74]}, "list_of_orders": [{"order": "the ground state's order (spins opposed in none of the Ti–Ti pairs at 2.76 Å and all at 4.71 Å)", "energy_meV_per_magnetic_atom": -9.5}, {"order": "spins opposed in none of the Ti–Ti pairs at 2.76 Å and 3/4 at 4.71 Å", "energy_meV_per_magnetic_atom": -7.3}, {"order": "spins opposed in none of the Ti–Ti pairs at 2.76 Å and half at 4.71 Å", "energy_meV_per_magnetic_atom": -5.5}, {"order": "parallel spins", "energy_meV_per_magnetic_atom": 0}, {"order": "spins opposed in all of the Ti–Ti pairs at 2.76 Å and none at 4.71 Å (0.2 μB on Ti)", "energy_meV_per_magnetic_atom": 25}]}, "structure": {"cell": {"a": 6.647, "c": 5.529}, "sites": [["Er", "2a", 0, 0, 0], ["Ti", "4d", 0, 0.5, 0.25], ["Ga", "8h", 0.305, 0.305, 0]], "relaxed_in": "r²SCAN", "starting_structure": "a measured one from the Crystallography Open Database"}, "measured": ["The measured magnetic order of its Er atoms is ferromagnetic, by neutron diffraction (Saad et al., 2018). The calculation holds the 4f electrons of Er in the core, and so leaves out their moments.", "A real order can be non-collinear, or repeat over a longer distance than any of the few arrangements that are calculated."], "ground_state": {"method": "r²SCAN", "program": "our DFT code", "energy_above_hull_meV_per_atom": 7}, "notes_on_the_results": {"notes": ["By their coarse meshes of k-points, the list's energies can be several meV off.", "Spins are parallel out to 2.76 Å, and opposed in all of the Ti–Ti pairs at 4.70 Å and in all at 5.45 Å. The spins form alternating (100) layers, 3.3 Å apart.", "This is the lowest state found from 12 collinear starts. The list's distances and energies, per Ti, are from rougher runs with fewer k-points, on the structure relaxed from parallel spins. With the two compared states relaxed and with the full k-points, this state lies 12.4 meV per Ti below parallel spins. The list leaves out further states, from +15.5 up."]}}